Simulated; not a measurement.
{"what": "The passage of one Al atom through monolayer 1H-TaS₂ with no defect.", "series": ["Metals through monolayer 1H-TaS₂ with no defect (the metal changes)", "Al through openings in monolayer 1H-TaS₂ (the opening changes)", "Al through sheets with no defect (the sheet changes)"], "method": "Plane-wave PAW DFT in our DFT code, with a smooth cutoff about 330 eV, Gaussian smearing of 0.1 eV, a dipole correction and a search for lower electronic states at each minimum and top. Structures, and every value that names no other method, are from rev-vdW-DF2 on a shifted 2×2 k-mesh, at its own lattice constant. The values of r²SCAN+rVV10, RPBE are single points at those structures, and not their own minima or saddles. RPBE has no dispersion. In our tests r²SCAN+rVV10 made cells of this sheet magnetic with no guest, which is probably false and makes that method's values noisy. Each value under energies includes the change that rev-vdW-DF2 gave on a shifted 4×4 k-mesh. The periodic cell is neutral, with one guest, and the sheet free-standing, with no substrate, metal film or field. Energies are static, with no zero-point or thermal terms, and with collinear spin and no spin–orbit coupling.", "search": "The learned potential PET-MAD-S 1.6 proposed the structures: it dropped the atom on up to ten spots of each face (or of one, where they're alike) and put it at 16 random places in the sheet, all within 2.5 Å of the cell's middle, and relaxed 10 ways through, of which 3 had their minima relaxed in DFT. The minima and tops given here were then relaxed in rev-vdW-DF2, with every atom free and the cell fixed, the tops by a climbing elastic band. The atom was also dropped on any of the usual sites that those lacked in rev-vdW-DF2 itself. The path is the lowest over all those hops, which may be joined through copies by symmetry. Hops that looked far lower than the highest weren't climbed. No path was tried on which the atom stays behind in place of one of the sheet's, so a lower route may exist. The landings and the path were chosen on the coarser k-mesh. In choosing the deepest minimum, one more within 0.15 eV of the lowest was also compared on the finer one.", "lab_check": "The barriers are unchecked, as we found no measured one for a metal's passage through a known opening. Against related measurements, mostly on supported sheets or bulk crystals, r²SCAN+rVV10 missed two of our marks. Taking a top under the free atom's energy plus 0.3 eV as passable, it gave 4 of 5 reported outcomes (3 of them inferred with DFT's help), but not the only one that was blocked, Au at bilayer silica. For K on graphene it gave a binding 46% (0.46 eV) stronger, and a height just over 7% lower, than those on graphite, against marks of 25% and 7%. It met our marks on 6 bond lengths in graphene's holes (1.2% off on average; 4 are EXAFS fits of N-doped carbon powders) and on adatoms' sites and magnetism (5 of 6 right, but not Co's site).", "known_errors": "The search can miss a lower path or minimum. A second one, with other random starts and twice the effort, moved 5 of 58 random cases' barriers by over 0.1 eV: one down by 0.4 eV (53%), and four up by 8 to 14%. Another learned potential led DFT to a barrier over 0.1 eV lower in 2 of 27 (by 4 to 5%), and to such a deeper minimum in 1 of 28 (by 7% of its binding). Cells about twice as large moved 10 barriers by 0.05 eV on average (1.5% of their mean, but 45% of the smallest), and their binding energies by up to 7%, though the cases that depend most on the k-mesh weren't among them. In 4 cases VASP, on the same structures, differed by up to 0.02 eV in the barrier (at most 8%) and up to 0.13 eV in the binding energy (29% of that one).", "definitions": "A minimum counts if the guest has pulled none of the sheet's atoms from its place, or else only where no other was found. A landing is the lowest such one that an atom dropped from that side relaxed into, which can lie within the sheet, or at which the proposed paths stopped at over 2.1 Å from the middle on that side, if the way from there has the same top. A barrier is the path's top over that landing, so it leaves out the energy to get away again afterwards. The binding energy is the free atom's and the empty sheet's, less that of the deepest minimum that counts, which needn't lie on the path. A height is over the sheet's middle plane, as that lies about the atom. The solid metal is fcc Al.", "empty_sheet": {"cell": "Ta16S32", "unstrained_lattice_constant_A": 3.325, "faces_are_alike": true, "widest_straight_channel_radius_to_the_nuclei_A": 1.92, "cell_moment_muB": {"rev-vdW-DF2": 0.0, "r²SCAN+rVV10": 0.02, "RPBE": 0.05}, "work_function_of_the_upper_face_eV": 6.12}, "free_atom_moment_muB": {"rev-vdW-DF2": 1.0, "r²SCAN+rVV10": 1.0, "RPBE": 1.0}, "energies": {"barrier_from_above_eV": {"rev-vdW-DF2": 3.32, "r²SCAN+rVV10": 3.49, "RPBE": 3.12}, "binding_energy_eV": {"rev-vdW-DF2": 3.43, "r²SCAN+rVV10": 3.4, "RPBE": 2.91}, "top_over_the_free_atom_eV": {"rev-vdW-DF2": -0.11, "r²SCAN+rVV10": 0.09, "RPBE": 0.21}, "deepest_minimum_over_the_solid_metal_eV": {"rev-vdW-DF2": -0.09}, "top_over_the_solid_metal_eV": {"rev-vdW-DF2": 3.24}}, "agreement": {"barrier_from_above": "The 3 functionals span 0.37 eV (11% of rev-vdW-DF2's value), and agree on the sign.", "binding_energy": "The 3 functionals span 0.52 eV (15% of rev-vdW-DF2's value), and agree on the sign.", "top_over_the_free_atom": "The 3 functionals span 0.32 eV (291% of rev-vdW-DF2's value), and differ in sign."}, "rates": {"about": "log₁₀ of the passages a second of an atom at the upper landing, by Arrhenius's law with an assumed, and not calculated, attempt frequency of 10¹³ per second. It leaves out getting away on the far side, and the atom's leaving by easier ways.", "at_100_C": {"rev-vdW-DF2": -31.8, "r²SCAN+rVV10": -34.1, "RPBE": -29.1, "spread_in_decades": 5.0}, "at_400_C": {"rev-vdW-DF2": -11.9, "r²SCAN+rVV10": -13.1, "RPBE": -10.4, "spread_in_decades": 2.8}}, "landing_from_above": {"height_A": 2.94, "nearest_neighbours_A": {"S": [2.36, 2.36, 2.36], "Ta": [2.99]}, "guest_hirshfeld_moment_muB": 0.53, "guest_bader_charge_e": 1.48, "largest_move_of_a_sheet_atom_A": 0.09, "cell_moment_muB": {"rev-vdW-DF2": 1.01, "r²SCAN+rVV10": 0.92, "RPBE": 1.03}, "work_function_of_the_upper_face_eV": 5.61}, "top_of_the_path": {"height_A": 1.14, "nearest_neighbours_A": {"S": [2.14, 2.29, 2.36, 2.37], "Ta": [2.79]}, "guest_hirshfeld_moment_muB": 0.0, "guest_bader_charge_e": 2.19, "sheet_bonds_opened": ["S–Ta from 2.48 to 3.34 Å", "S–Ta from 2.48 to 4.86 Å", "S–Ta from 2.48 to 3.54 Å", "S–Ta from 2.48 to 4.70 Å"], "sheet_bonds_made": ["S–Ta from 4.14 to 2.35 Å", "S–Ta from 5.33 to 2.84 Å"], "largest_move_of_a_sheet_atom_A": 1.97, "cell_moment_muB": {"rev-vdW-DF2": 0.0, "r²SCAN+rVV10": 0.49, "RPBE": 0.0}, "work_function_of_the_upper_face_eV": 5.6, "energy_of_bending_the_sheet_alone_eV": 6.22}, "path": {"about": "From above to below, in rev-vdW-DF2, without the finer mesh. Energies count from the landing from above, and the images' include the smearing's entropy.", "steps": [{"minimum_eV": 0.0, "height_A": 2.94, "nearest_neighbours_A": {"S": [2.36, 2.36, 2.36], "Ta": [2.99]}}, {"hop": "climbed", "top_eV": 3.39, "images_height_A": [2.94, 2.07, 1.73, 1.14, 0.32, -0.55, -1.39, -1.96, -2.94], "images_eV": [0.02, 1.08, 2.51, 3.4, 3.05, 2.29, 1.89, 1.01, 0.02], "images_cell_moment_muB": [1.0, 0.0, 0.0, 0.0, 0.0, 0.0, 0.0, 0.0, 1.0]}, {"minimum_eV": 0.0, "height_A": -2.94, "nearest_neighbours_A": {"S": [2.36, 2.36, 2.36], "Ta": [2.99]}}], "higher_paths_tops_eV": [3.48, 3.6]}, "structures": {"about": "Cartesian positions in Å, from rev-vdW-DF2, of the guest and of 24 of the sheet's atoms about its way.", "cell": [[13.302, 0.0, 0.0], [-6.651, 11.52, 0.0], [0.0, 0.0, 17.0]], "empty": ["Ta 0.00 1.92 0.00", "S 1.66 0.96 1.57", "S 1.66 0.96 -1.57", "S 0.00 3.84 1.57", "S 0.00 3.84 -1.57", "Ta 3.34 -3.84 0.00", "Ta 1.66 -0.96 0.00", "S 3.32 -1.92 1.56", "S 3.32 -1.92 -1.56", "Ta 3.31 1.92 0.00", "Ta 5.00 -0.98 0.00", "S -1.67 -4.80 1.57", "S -1.67 -4.80 -1.56", "S -3.33 -1.92 1.57", "S -3.33 -1.92 -1.57", "Ta -3.33 1.92 0.00", "S -1.66 0.96 1.57", "S -1.66 0.96 -1.57", "Ta -0.01 -3.83 0.00", "S 1.66 -4.80 1.55", "S 1.66 -4.80 -1.55", "Ta -1.67 -0.96 0.00", "S 0.00 -1.92 1.57", "S 0.00 -1.92 -1.57"], "landing_from_above": ["Al 1.66 -0.97 2.90", "Ta -0.05 1.91 -0.01", "S 1.66 0.98 1.56", "S 1.66 0.99 -1.55", "S 0.00 3.83 1.55", "S 0.00 3.84 -1.55", "Ta 3.30 -3.90 -0.01", "Ta 1.66 -0.95 -0.09", "S 3.34 -1.93 1.56", "S 3.35 -1.94 -1.54", "Ta 3.38 1.91 -0.01", "Ta 5.02 -0.91 -0.01", "S -1.66 -4.80 1.57", "S -1.67 -4.79 -1.57", "S -3.32 -1.92 1.56", "S -3.33 -1.93 -1.56", "Ta -3.31 1.90 0.01", "S -1.67 0.96 1.59", "S -1.67 0.96 -1.59", "Ta 0.03 -3.90 -0.01", "S 1.66 -4.81 1.60", "S 1.66 -4.80 -1.60", "Ta -1.69 -0.91 -0.01", "S -0.02 -1.93 1.55", "S -0.03 -1.94 -1.54"], "top_of_the_path": ["Al 0.93 -1.25 1.70", "Ta 0.05 1.90 -0.01", "S 1.79 0.87 1.68", "S 1.70 0.87 -1.58", "S 0.01 3.79 1.56", "S -0.06 3.79 -1.58", "Ta 3.29 -3.94 0.28", "Ta 3.50 -0.77 0.70", "S 2.93 -2.36 2.33", "S 3.47 -1.96 -1.32", "Ta 3.26 2.16 -0.43", "Ta 5.50 -0.58 -1.19", "S -1.92 -5.00 1.70", "S -1.63 -4.62 -1.46", "S -3.74 -1.94 1.64", "S -3.21 -1.92 -1.51", "Ta -3.37 1.88 -0.02", "S -1.63 1.00 1.66", "S -1.59 0.81 -1.42", "Ta -0.20 -3.95 0.40", "S 1.56 -4.96 1.78", "S 1.57 -4.62 -1.31", "Ta -1.92 -1.02 0.34", "S -0.81 -2.30 2.39", "S 0.32 -1.72 -0.53"]}, "run_times": ["relaxation with rev-vdW-DF2 in our DFT code (3 atoms): 9 s on 8 vCPUs (AMD EPYC).", "starting structures, relaxed by the learned potential PET-MAD-S 1.6 (48 atoms): 29 s on 4 vCPUs (AMD EPYC).", "rev-vdW-DF2 relaxations in our DFT code, with searches for lower electronic states, 12 runs (48 to 49 atoms): 63 to 189 s each on 16 vCPUs (AMD EPYC).", "a search for resting places and paths, by the learned potential PET-MAD-S 1.6 (49 atoms): 560 s on 8 vCPUs (Intel Xeon).", "rev-vdW-DF2 climbing elastic band in our DFT code, with a search for lower electronic states at its top, 4 runs (49 atoms): 625 to 853 s each on 16 vCPUs (AMD EPYC).", "single points in our DFT code, with searches for lower electronic states, by rev-vdW-DF2, r²SCAN+rVV10, RPBE, 5 runs (1 to 49 atoms): 67 to 1,931 s each on 16 vCPUs (AMD EPYC, AMD EPYC 9755).", "single points in our DFT code, with searches for lower electronic states, by rev-vdW-DF2 (48 atoms): 110 s on 16 vCPUs (AMD EPYC).", "rev-vdW-DF2 relaxation of the solid metal in our DFT code (1 atoms): 9 s on 8 vCPUs (AMD EPYC)."]}